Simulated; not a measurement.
{"formula": "MgNiCo5O12", "space_group": "P1", "property": "relaxed structure and formation energy", "method": {"name": "r²SCAN+U+rVV10 (U = 2.4 eV on Ni and 2.3 eV on Co)", "program": "dft", "known_error": "On oxides and halides with a U in our tests, it missed measured formation enthalpies by 0.03 eV per atom and volumes by 2% on average. Its competing phases and elements may have used any of our builds. Put on one zero, their energies agreed within 0.13 meV per atom in nine of ten, but about one magnetic run in fifty ended in another state."}, "notes": ["The hull is built from a list of measured and predicted phases of these elements, in the same method. Most of those were relaxed by a learned potential and then loosely by DFT, which in a few left the potential's cell as it was.", "The energies of the metals with a U, and of O₂, F₂ and Cl₂, each have a shift that is fitted to measured formation enthalpies.", "A label such as Co1 counts that element's sites, in the structure's order.", "The formation energy is relative to hcp Mg, Ni's fitted energy, Co's fitted energy and O₂'s fitted energy.", "In our tests on oxides, the gap in r²SCAN with a U missed measured ones by 0.5 eV on average, and was about as often too wide as too narrow.", "r²SCAN+U+rVV10 can choose the wrong magnetic order, or give one to a crystal that really has none."], "caution": "Some of these results are doubtful; see the notes after them.", "structure": {"cell": {"a": 4.824, "b": 4.824, "c": 9.338, "alpha": 85.01, "beta": 80.09, "gamma": 59.95}, "sites": [["Mg", "1a", -0.0838, 0.165, -0.0031], ["Ni", "1a", 0.3397, 0.1619, 0.7364], ["Co", "1a", 0.1618, 0.4978, 0.2587], ["Co", "1a", 0.4953, 0.8309, 0.2604], ["Co", "1a", 0.6708, 0.4965, 0.735], ["Co", "1a", 0.8223, 0.1647, 0.2784], ["Co", "1a", 1.0064, 0.8262, 0.732], ["O", "1a", 0.1818, 0.1623, 0.1551], ["O", "1a", 0.1369, 0.8237, 0.3643], ["O", "1a", 0.2898, 0.8403, 0.8449], ["O", "1a", 0.3688, 0.4935, 0.6342], ["O", "1a", 0.4523, 0.1605, 0.3645], ["O", "1a", 0.5479, 0.4833, 0.1543], ["O", "1a", 0.7046, 0.8327, 0.6341], ["O", "1a", 0.645, 0.1574, 0.844], ["O", "1a", 0.7909, 0.5087, 0.3656], ["O", "1a", 0.8605, 0.8488, 0.155], ["O", "1a", 1.0442, 0.1593, 0.6341], ["O", "1a", 0.9726, 0.4851, 0.8447]], "relaxed_in": "r²SCAN+U+rVV10 (U = 2.4 eV on Ni and 2.3 eV on Co)", "before_relaxation": {"source": "a calculated one from the Materials Project", "space_group": "P1", "cell": {"a": 4.876, "b": 4.883, "c": 9.995, "alpha": 89.33, "beta": 89.91, "gamma": 60.1}, "sites": [["Mg", "1a", 0, 0, 0], ["Ni", "1a", 0.3292, 0.1631, 0.7498], ["Co", "1a", 0.1623, 0.4979, 0.2532], ["Co", "1a", 0.4953, 0.8309, 0.253], ["Co", "1a", 0.6632, 0.4967, 0.7462], ["Co", "1a", 0.8257, 0.1673, 0.2584], ["Co", "1a", 0.9964, 0.8265, 0.7416], ["O", "1a", 0.1572, 0.162, 0.1517], ["O", "1a", 0.17, 0.8219, 0.3475], ["O", "1a", 0.3214, 0.8331, 0.8481], ["O", "1a", 0.3352, 0.4897, 0.653], ["O", "1a", 0.4881, 0.1628, 0.3475], ["O", "1a", 0.4921, 0.5025, 0.1543], ["O", "1a", 0.6534, 0.8314, 0.653], ["O", "1a", 0.6725, 0.1574, 0.8478], ["O", "1a", 0.8283, 0.5035, 0.3475], ["O", "1a", 0.8342, 0.8369, 0.1514], ["O", "1a", 0.9972, 0.1726, 0.6528], ["O", "1a", 0.9973, 0.4904, 0.8457]]}}, "values": {"formation_energy_eV_per_atom": -1.12, "energy_above_hull_meV_per_atom": 139, "band_gap_eV": 1.4, "density_g_per_cm3": 5.11, "volume_Å3_per_atom": 9.75, "magnetic_order": "antiferromagnetic", "kind_of_order_is_decided_in_this_method": true, "net_moment_μB_per_formula_unit": 0.0, "dimensions_of_bonding": 2, "is_polar": true, "nearest_neighbours_Å": {"Co–O": 1.83, "Ni–O": 1.84, "Mg–O": 2.09}, "neighbours": {"Mg": "6 O (1 at 2.09, 1 at 2.10 and 4 at 2.11 Å) [MgO₆ octahedron, angles 78 to 102°]", "Ni": "6 O at 1.84 to 1.91 Å [NiO₆ octahedron, angles 83 to 97°]", "Co1, Co2, Co3, Co4 and Co5": "6 O at 1.83 to 1.94 Å [CoO₆ octahedron, angles 82 to 103°]", "O1, O6 and O10": "3 Co at 1.90 to 1.92 Å and 1 Mg at 2.11 Å", "O2, O5 and O9": "3 Co at 1.83 to 1.87 Å", "O3, O8 and O12": "1 Ni at 1.87 to 1.91 Å, 2 Co at 1.89 to 1.94 Å and 1 Mg at 2.09 to 2.11 Å", "O4, O7 and O11": "2 Co at 1.83 to 1.88 Å and 1 Ni at 1.84 to 1.85 Å"}, "shortest_distances_of_other_pairs_Å": {"Mg–Co": 2.59, "Ni–Co": 2.77, "Co–Co": 2.78, "Mg–Ni": 2.89}, "lowest_mixture_of_other_formulas": [{"formula": "Co3O4", "space_group": "Fd-3m", "share_of_atoms": 0.368, "formation_energy_eV_per_atom": -1.294, "structure_is_from": "the Materials Project"}, {"formula": "MgCo2O4", "space_group": "Fd-3m", "share_of_atoms": 0.368, "formation_energy_eV_per_atom": -1.768, "structure_is_from": "the Materials Project"}, {"formula": "O2", "share_of_atoms": 0.15}, {"formula": "Ni7O8", "space_group": "Fm-3m", "share_of_atoms": 0.113, "formation_energy_eV_per_atom": -1.155, "structure_is_from": "our own calculations"}], "energy_above_that_mixture_meV_per_atom": 139}, "notes_on_the_results": {"notes": ["DFT reaches this structure both by itself and after a learned potential has taken the relaxation's first steps. No distortion of lower symmetry was looked for, except any that an order of spins or orbitals brings, so the crystal may be unstable against one.", "The crystal's relaxation moved far from the starting structure.", "The crystal's structure is within 0.1 Å of space group Cm.", "Through its 6 O, Mg shares a face with 1 Co, edges with 1 Ni and 2 Co, and corners with 1 Ni and 8 Co. Through its 6 O, Ni shares edges with 1 Mg and 6 Co, and a corner with 1 Mg. Through their 6 O, Co1 and Co2 each share edges with 6 Co, and corners with 3 Mg. Through their 6 O, Co3 and Co5 each share edges with 1 Mg, 3 Ni and 3 Co, and a corner with 1 Mg. Through its 6 O, Co4 shares a face with 1 Mg, and edges with 6 Co.", "The strongest bonds, judged by their lengths, form layers, and the shortest contact between those is O–O at 2.92 Å.", "Another structure of this formula, one from the Materials Project in space group P31m, is level with the crystal, and has nearly the same volume.", "Occupations of the d shells' natural orbitals, out of 1 for each spin, with U = 2.3 eV on Co and 2.4 eV on Ni: Ni, 1.00 × 2, 0.99, 0.54, 0.53 in both spins; Co1, 0.99 × 2, 0.97, 0.34 × 2 in both spins; Co2, majority 1.00, 0.99 × 2, 0.56, 0.55 and minority 0.99 × 2, 0.41 × 2, 0.18; Co3, 0.99 × 2, 0.97, 0.36, 0.34 in both spins. Other sites are left out.", "The electrons with a U may settle in several states, and this is the lowest that a search found in this cell.", "Whether the band gap is direct is left open, since the calculated cell, of 38 atoms, is nearly 6 copies of a smaller one, whose bands it folds together."]}, "run_times": {"relaxation_and_ground_state": ["The learned potential PET-OMat, first guess at the structure, which DFT may not use (19 atoms): 9 s on 4 vCPUs (Intel Xeon).", "r²SCAN+U+rVV10 single point, 104 runs (spin-polarised): from 6 s (19 atoms, 32 k-points, light settings) to 6.0 min (19 atoms, 108 k-points, light settings) on 16 vCPUs, summing to 50 min.", "r²SCAN+U+rVV10 single point, 2 runs (19 atoms, 32 k-points, light settings): 10 to 13 s each on 4 vCPUs (Intel Xeon).", "r²SCAN+U+rVV10 search for the lowest filling of the orbitals, 4 runs (19 atoms, 18 k-points, spin-polarised, light settings): 12 to 49 min each on 4 vCPUs (Intel Xeon), summing to 93 min.", "r²SCAN+U+rVV10 search for the lowest filling of the orbitals, 2 runs (38 atoms, spin-polarised, light settings): 28 s (8 k-points) and 58 s (12 k-points) on 16 vCPUs.", "r²SCAN+U+rVV10 single point, 9 runs (19 atoms, spin-polarised): from 72 s to 18 min (both of those: 60 k-points) on 16 vCPUs, summing to 51 min.", "r²SCAN+U+rVV10 relaxation, 24 runs: from 26 s (19 atoms, 32 k-points, spin-polarised, 2 steps) to 15 min (19 atoms, 108 k-points, spin-polarised, 19 steps) on 16 vCPUs, summing to 49 min.", "r²SCAN+U+rVV10 single point, with its SCF unconverged (19 atoms, 50 k-points, spin-polarised): 4.9 min on 16 vCPUs (Intel Xeon).", "r²SCAN+U+rVV10 single point with band energies, 2 runs (38 atoms, 112 k-points, spin-polarised): 2.0 min (bands at 102 k-points) and 2.2 min (bands at 103 k-points) on 16 vCPUs (AMD EPYC).", "Together these used 49 vCPU-hours."]}}